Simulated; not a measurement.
{"formula": "La3IrIn3Ge2", "space_group": "P-62m", "property": "orbital make-up of the electronic states", "method": {"name": "r²SCAN, with Löwdin's projections of the states", "program": "our DFT code", "known_error": "In our tests on 61 crystals, our DFT code and VASP agreed within 0.05 eV on a centre and 1 point on a share nine times in ten, but another choice of orbitals often changes a share by 10 to 60% of itself, and typically moves a centre by 0.1 eV, or by 0.3 for an early metal's d and 0.7 for a metal's p."}, "notes": ["Our DFT code projects the states on free atoms' orbitals, made orthogonal by Löwdin's method, and our own script averages over energy, so counts and shares are approximate.", "A shell's centre is the mean energy of the middle 80% of its filled states, over all its element's atoms, and its marks are the means around their 10% and 90% points. Its count includes its share of the bonds, so a formally empty shell has one too.", "Energies are from the Fermi level, and states are counted down to −12 eV, or −17 for La 5d, In 5s, In 5p, Ge 4s and Ge 4p. A shell may have gaps between its marks, so its centre is a mean and needn't be a level. Weight in a distant band can pull a mark far out, and the centre too.", "Densities of states are of both spins, and are converged to about 5%, except beside narrow peaks and in dips. Those at the Fermi level are averaged over about 0.1 eV, so beside a steep edge they take in its tail.", "The rest of the states lies in shells that aren't named, such as most elements' outer s, or in no orbital, as between the atoms. Most metals' empty p shells aren't projected on, so their neighbours' counts and shares take in part of that weight.", "The d shell of La is wide enough to take in part of the neighbours' states, so its weight in the filled states and at the Fermi level can be too high.", "The f shell of La is empty in the free atom, so its count is mixed in from other states, and its weight in the filled states and at the Fermi level depends much on the projection.", "These states are calculated without spin–orbit coupling, which would split In 5p and Ir 5d."], "structure": {"cell": {"a": 7.542, "c": 4.496}, "sites": [["La", "3f", 0.4039, 0, 0], ["Ir", "1a", 0, 0, 0], ["In", "3g", 0.7649, 0, 0.5], ["Ge", "2d", "1/3", "2/3", 0.5]], "relaxed_in": "r²SCAN", "starting_structure": "a calculated one from the Alexandria database"}, "values": {"filled_shells": {"La 5d": {"electrons_per_atom": 2.2, "centre_eV": -2.47, "lower_mark_eV": -7.0, "upper_mark_eV": -0.5}, "La 4f": {"electrons_per_atom": 0.2, "centre_eV": -1.91, "lower_mark_eV": -4.5, "upper_mark_eV": -0.4}, "Ir 5d": {"electrons_per_atom": 8.0, "centre_eV": -2.63, "lower_mark_eV": -3.9, "upper_mark_eV": -1.5}, "In 5s": {"electrons_per_atom": 1.1, "centre_eV": -6.11, "lower_mark_eV": -8.8, "upper_mark_eV": -2.6}, "In 5p": {"electrons_per_atom": 1.9, "centre_eV": -3.14, "lower_mark_eV": -7.7, "upper_mark_eV": -0.8}, "Ge 4s": {"electrons_per_atom": 1.3, "centre_eV": -8.56, "lower_mark_eV": -9.4, "upper_mark_eV": -5.3}, "Ge 4p": {"electrons_per_atom": 2.9, "centre_eV": -2.39, "lower_mark_eV": -5.0, "upper_mark_eV": -1.2}}, "states_at_the_fermi_level_per_eV_per_atom": 0.26, "mean_states_per_eV_per_atom_in_ranges_from_the_fermi_level": {"−1.5 to 0 eV": 0.42, "−0.3 to 0 eV": 0.29, "0 to 0.3 eV": 0.42, "0 to 1.5 eV": 0.74}, "shares_at_the_fermi_level_percent": {"La 5d": 60, "In 5p": 16, "La 4f": 6, "Ir 5d": 6, "Ge 4p": 6, "In 5s": 1, "Ge 4s": 1, "the rest": 4}, "states_at_the_fermi_level_per_eV_per_atom_of_its_element": {"La 5d": 0.46, "La 4f": 0.047, "Ir 5d": 0.14, "In 5s": 0.009, "In 5p": 0.12, "Ge 4s": 0.012, "Ge 4p": 0.065}}, "ground_state": {"method": "r²SCAN", "program": "our DFT code", "energy_above_hull_meV_per_atom": 0, "magnetic_order": "none"}, "notes_on_the_results": {"notes": ["Within 1.5 eV of the Fermi level the density of states, per eV and atom and averaged over about 0.1 eV, is highest (1.45) at +1.40 eV. Within 1.5 eV of the Fermi level it is lowest (0.26) at the Fermi level."]}, "run_times": {"this_property": ["Our DFT code, r²SCAN single point with density of states (9 atoms, 288 k-points, 1,500-point k-mesh for the density of states): 32 s on 16 vCPUs (AMD EPYC)."]}}